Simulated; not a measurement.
{"formula": "BaSnF6", "space_group": "R-3", "property": "doping limits", "method": {"name": "r²SCAN supercells of the charged native defects, at one k-point, corrected for their size, and set against HSE06's band edges", "program": "VASP 6.6.1, with our DFT code for the band edges and the permittivity, and pydefect 0.10.1 for the correction", "known_error": "Where two crystals' limits differed by 0.75 eV or more, the one with the lower value had reached the higher measured carrier density in 26 of 26 p-type pairs, mostly against three oxides, and 36 of 47 n-type ones, and in wide gaps the limits can be too hopeful by 0.7 eV or more."}, "notes": ["The limits are from vacancies of Ba, Sn and F; the vacancy of a whole SnF₆ ion; interstitial Ba, Sn and F; the antisites F on Ba, F on Sn, Ba on F, Sn on F, Sn on Ba and Ba on Sn. Net charges are in brackets, with any spin. With its electrons paired, each is taken at its usual charges, or, if it has none, at growing charges of both signs, up to one that is too great for it, and beyond 4 only as far as its ions' full charges lead. Unpaired electrons are tried where one of those states has a level for them. A listed state needn't be the defect's stable one anywhere in the gap, and at a high charge may include carriers that the host traps beside it. No molecular ion was calculated as an interstitial. The supercell has 64 atoms, and its images lie 9.9 Å apart. There, at one mean-value k-point, away from Γ, VASP relaxed 76 defect structures with PBEsol, and then, with r²SCAN, each defect's best at each charge that it held. A relaxation stops, often at its first step in the second functional, once it is predicted to gain under 4 meV more in the first or 8 meV in the second, and that gain is counted. One that runs out of steps may have up to 50 meV left. The size correction (after Kumagai and Oba) uses a static permittivity of 8.5 to 8.6 by axis.", "A limit is the Fermi level at which the first of these native defects costs nothing, and says nothing of whether a dopant dissolves or is shallow. The growth may be as rich in F as the element is at 0 K, and isn't limited by the hot gas.", "The remaining notes are on the crystal's structure and ground state.", "The gap of a halide in r²SCAN is typically 25 to 35% too narrow, by our tests."], "caution": "Some of these results are doubtful; see the notes after them.", "structure": {"cell": {"a": 7.407, "c": 7.383}, "sites": [["Ba", "3a", 0, 0, 0], ["Sn", "3b", 0, 0, 0.5], ["F", "18f", 0.0669, 0.2346, 0.6657]], "relaxed_in": "r²SCAN", "starting_structure": "a calculated one from the Materials Project"}, "values": {"host_band_gap_eV": 7.85, "p_type_limit_above_valence_band_eV": 0.62, "n_type_limit_below_conduction_band_eV": 0.88, "growth_for_these_limits": "the best for each doping", "are_only_lower_bounds": true}, "ground_state": {"method": "r²SCAN", "program": "our DFT code", "energy_above_hull_meV_per_atom": 0, "magnetic_order": "none"}, "notes_on_the_results": {"notes": ["Aligned by the mean electrostatic potential, HSE06's valence-band top lies 1.13 eV below r²SCAN's, and its conduction-band bottom 0.34 eV above r²SCAN's, whose gap is 6.38 eV with the supercell's settings. These values leave out spin–orbit coupling, which hardly changes the ground state's gap. The chemical potentials are bounded by the crystal's competing phases, calculated in our DFT code with r²SCAN at 0 K. Any lower form of its own formula is ignored.", "p-type limit: 0.62 eV, counted from the valence-band top into the gap. With the Fermi level there, the SnF₆ vacancy (2+) costs nothing. This is in the growth that favours p-type doping most, with chemical potentials, counted from the elements at 0 K, of −13.85 eV for Ba, −13.11 eV for Sn and 0.00 eV for F, in equilibrium with F₂ and solid SnF₄ from the Materials Project.", "In that growth, with the Fermi level at the valence-band top, the formation energies, in the order in which the donors would pin it, are −1.24 eV for the SnF₆ vacancy (2+), −0.41 eV for interstitial F (+), −0.37 eV for the F vacancy (+), −0.08 eV for interstitial Sn (4+), −0.01 eV for Sn on Ba (2+), 0.71 eV for interstitial Sn (5+, spin 1/2), 1.02 eV for Sn on F (5+), 1.61 eV for Ba on F (3+), 3.96 eV for Sn on F (4+, spin 1/2), 3.44 eV for interstitial Sn (3+, spin 1/2), 1.43 eV for F on Sn (+, spin 2), 3.19 eV for interstitial Ba (2+), 5.65 eV for Sn on F (3+), 2.96 eV for Sn on Ba (+, spin 1/2), 6.12 eV for Ba on F (2+, spin 1/2), 6.24 eV for interstitial Sn (2+), 10.03 eV for Sn on F (2+, spin 1/2), 11.75 eV for interstitial Sn (+, spin 1/2) and 14.07 eV for Sn on F (+). Where a defect costs more at a greater charge, by these energies it never takes that charge with the Fermi level in the gap. For a lower form of interstitial Ba (2+), interstitial Ba (+) and Ba on F (+) there is only a rough estimate from PBEsol, by which each would pin the Fermi level later. Around the SnF₆ vacancy (2+), its 8 nearest Ba (at first 3.69 to 4.45 Å away) move about 0.1 Å outwards, counted from where the ion's middle was.", "n-type limit: 0.88 eV, counted from the conduction-band bottom into the gap. With the Fermi level there, the Ba vacancy (2−) costs nothing. This is in the growth that favours n-type doping most, with chemical potentials, counted from the elements at 0 K, of −5.62 eV for Ba, −0.54 eV for Sn and −3.47 eV for F, in equilibrium with solid BaF₂ from the Materials Project and solid BaSnF₄ from the Materials Project.", "In that growth, with the Fermi level at the conduction-band bottom, the formation energies, in the order in which the acceptors would pin it, are −1.76 eV for the Ba vacancy (2−), −0.68 eV for the F vacancy (−), −1.50 eV for F on Ba (3−), −0.20 eV for interstitial F (−), −0.37 eV for Ba on Sn (2−), −0.57 eV for the Sn vacancy (4−), 2.72 eV for F on Sn (4−, spin 1/2), 3.01 eV for the Sn vacancy (3−, spin 1/2), 2.46 eV for F on Ba (2−, spin 1/2), 6.00 eV for F on Sn (3−), 2.90 eV for Sn on F (−), 4.27 eV for Ba on Sn (−, spin 1/2), 9.99 eV for F on Sn (2−, spin 1/2), 7.90 eV for F on Ba (−) and 14.65 eV for F on Sn (−, spin 1). For F on Sn (5−), Ba on F (−), Ba on F (3−) and Sn on F (3−) there is only a rough estimate from PBEsol, by which each would pin the Fermi level later. Around the Ba vacancy (2−), its 12 nearest F (at first 2.80 to 2.92 Å away) move about 0.15 Å outwards.", "HSE06 often falls short in a gap this wide. DD-RSH-CAM, a hybrid whose exact exchange follows the crystal's screening in r²SCAN, puts the band edges 11.8 eV apart, by our DFT code and without spin–orbit coupling. With its edges in place of HSE06's, the same defects would give a p-type limit of 3.48 eV and an n-type limit of 1.97 eV. That can't be trusted across so large a difference, but the limits from HSE06 are probably too hopeful.", "The SnF₆ vacancy (3+), F on Ba (+), F on Sn (3+), F on Sn (2+), Sn on F (6+) and Sn on Ba (3+) are left out, since each doesn't hold that charge here, and takes electrons from the valence band or from distant atoms. Whether a defect holds a charge was tested only in PBEsol or r²SCAN, so a state that is left out might be held with the Fermi level between r²SCAN's band edge and HSE06's. The p-type limit lies beyond r²SCAN's own band edge, so such a state could pin the Fermi level sooner. One of the runs for each of F on Sn (+, spin 2), F on Sn (3+) and F on Sn (−, spin 1) gave no usable energy, so a cheaper form may have been missed. A hole or an electron in a wide orbital that is made of a band's own states is taken to move with that band's edge from r²SCAN to HSE06. The formation energies above include that change, which is 1.13 eV for interstitial Sn (5+, spin 1/2).", "A self-trapped hole in the perfect crystal, which isn't counted here, costs nothing with the Fermi level 1.67 eV above the valence-band top, so by this method it pins the Fermi level there first.", "A self-trapped electron in the perfect crystal, which isn't counted here, costs nothing with the Fermi level 1.26 eV below the conduction-band bottom, so by this method it pins the Fermi level there first."]}, "run_times": {"this_property": ["Our DFT code, r²SCAN single point (8 atoms, 81 k-points): 6 s on 4 vCPUs (AMD EPYC).", "Our DFT code, HSE06 single point (8 atoms, 54 k-points): 15 s on 16 vCPUs (AMD EPYC).", "Our DFT code, r²SCAN single point with band energies (8 atoms, 160 k-points, bands at 4 k-points): 7 s on 4 vCPUs (AMD EPYC).", "Our DFT code, r²SCAN DFPT Γ-point phonons, permittivity and Born charges with their ground state (8 atoms, 81 k-points, further k-points of its own for the field's response): 13 s on 16 vCPUs (AMD EPYC).", "pydefect, finite-size charge corrections, 110 runs: 2 to 4 s each on 4 vCPUs, summing to 4.5 min.", "Our DFT code, r²SCAN DFPT permittivity and Born charges with their ground state (8 atoms, 81 k-points, further k-points of its own for the field's response): 6 s on 16 vCPUs (AMD EPYC).", "Our DFT code, RPA@r²SCAN dielectric matrix at one q-point with its ground state (8 atoms, 2×2×2 k-mesh, 1,050 empty bands, 150 eV screening cutoff): 13 s on 16 vCPUs (AMD EPYC).", "Our DFT code, DD-RSH-CAM single point (8 atoms, 54 k-points): 15 s on 16 vCPUs (AMD EPYC).", "Its runs, timed or not, include those on the perfect crystal, and any on an element, but not those behind its hull of competing phases."]}}